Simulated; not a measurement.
{"formula": "CuZnPu2O8", "space_group": "Cmmm", "property": "orbital make-up of the electronic states", "method": {"name": "r²SCAN+U (U = 1 eV on Pu), with Löwdin's projections of the states", "program": "dft", "known_error": "We haven't tested it with a U on an f shell, and without a U another choice of orbitals often changes a share by 10 to 60% of itself, and typically moves a centre by 0.1 eV, or by 0.3 for an early metal's d and 0.7 for a metal's p."}, "notes": ["The DFT code projects the states on free atoms' orbitals, made orthogonal by Löwdin's method, and our own script averages over energy, so counts and shares are approximate.", "A shell's centre is the mean energy of the middle 80% of its filled states, over all its element's atoms, and its marks are the means around their 10% and 90% points. Its count includes its share of the bonds, so a formally empty shell has one too.", "What a shell has below the lowest energy that is counted, as in the 2s bands of N, O and F, is left out, so its count can be short.", "In our tests against measurement (in arXiv:1505.05245 and arXiv:2007.11150), r²SCAN put the d states of Zn and Cd 1.6 to 3.2 eV too high.", "Energies are from the valence-band top, and states are counted down to −12 eV, or −17 for Zn 3d. A shell may have gaps between its marks, so its centre is a mean and needn't be a level. Weight in a distant band can pull a mark far out, and the centre too.", "The U lowers the filled states of the shell that it acts on and raises the empty ones, so these figures depend on its size.", "In reality the 5f states of Pu are much changed by spin–orbit coupling and by correlation, which are left out, so their figures are only a rough guide.", "The shares of the highest filled and the lowest empty state are means over any states that are degenerate with them. Those within 0.3 eV can differ, since a flatter band nearby can outweigh that state.", "The rest of the states lies in shells that aren't named, such as most elements' outer s, or in no orbital, as between the atoms. Most metals' empty p shells aren't projected on, so their neighbours' counts and shares take in part of that weight.", "The d shell of Pu is wide enough to take in part of the neighbours' states, so its weight in the filled states can be too high.", "The remaining notes are on the crystal's structure and ground state.", "r²SCAN+U can choose the wrong magnetic order, or give one to a crystal that really has none."], "caution": "The crystal's structure or ground state is in some doubt; see the notes after the results.", "values": {"filled_shells": {"Cu 3d": {"electrons_per_atom": 9.2, "centre_eV": -2.0, "lower_mark_eV": -4.4, "upper_mark_eV": -0.4}, "Zn 3d": {"electrons_per_atom": 9.9, "centre_eV": -5.02, "lower_mark_eV": -5.7, "upper_mark_eV": -2.8}, "Pu 6d": {"electrons_per_atom": 1.5, "centre_eV": -3.91, "lower_mark_eV": -5.5, "upper_mark_eV": -1.8}, "Pu 5f": {"electrons_per_atom": 4.7, "centre_eV": -1.96, "lower_mark_eV": -3.9, "upper_mark_eV": -0.5}, "O 2p": {"electrons_per_atom": 4.6, "centre_eV": -2.91, "lower_mark_eV": -5.1, "upper_mark_eV": -0.8}}, "shares_within_0.3_eV_of_the_valence_band_top_percent": {"O 2p": 43, "Cu 3d": 27, "Pu 5f": 24, "Zn 3d": 1, "Pu 6d": 1, "the rest": 4}, "shares_within_0.3_eV_of_the_conduction_band_bottom_percent": {"Pu 5f": 58, "O 2p": 20, "Cu 3d": 17, "Pu 6d": 1, "the rest": 4}, "shares_of_the_highest_filled_state_percent": {"O 2p": 50, "Pu 5f": 33, "Cu 3d": 13, "Pu 6d": 1, "the rest": 3}, "shares_of_the_lowest_empty_state_percent": {"Cu 3d": 42, "Pu 5f": 27, "O 2p": 22, "Pu 6d": 4, "the rest": 5}}, "structure": {"cell": {"a": 6.352, "b": 6.518, "c": 7.065}, "sites": [["Cu", "2a", 0, 0, 0], ["Zn", "2d", 0, 0, 0.5], ["Pu", "4l", 0, 0.5, 0.2492], ["O", "4g", 0.2937, 0, 0], ["O", "4h", 0.2976, 0, 0.5], ["O", "8n", 0, 0.2124, 0.2479]], "relaxed_in": "r²SCAN+U (U = 1 eV on Pu)", "starting_structure": "a calculated one from the Alexandria database"}, "ground_state": {"method": "r²SCAN+U", "program": "dft", "energy_above_hull_meV_per_atom": 143, "magnetic_order": "antiferromagnetic"}, "notes_on_the_results": {"notes": ["The remaining notes are on the crystal's structure and ground state.", "The ground state's moments on plutonium are the spins alone, without the orbital moments that spin–orbit coupling brings. The real moments on plutonium, and their order, may be quite different, or they may vanish.", "An order of the f orbitals strains the crystal by up to 0.9% and shifts atoms by up to 0.09 Å, which is averaged out in the structure that is given.", "The electrons with a U may settle in several states, and this is the lowest that a search found in this cell.", "The crystal has moments on Cu, which has no U, and in our tests on such compounds the gap in r²SCAN+U was typically a third of HSE06's."]}, "run_times": {"this_property": ["r²SCAN+U single point with density of states (24 atoms, 4×4×4 k-mesh, 648-point k-mesh for the density of states, spin-polarised): 2.0 min on 16 vCPUs (AMD EPYC)."]}}